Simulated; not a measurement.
{"property": "capture of carriers at a defect's level", "host": "zinc-blende GaAs", "formula": "GaAs", "space_group": "F-43m", "defect": "O on a site of As next to Te on a site of As", "symbol": "O_As–Te_As", "level": "(+1/0)", "series": ["Capture at the levels of O_As–Te_As in zinc-blende GaAs", "Capture at the (+1/0) level of O_As in zinc-blende GaAs, alone and with a neighbouring defect", "Capture at the (+1/0) level of Te_As in zinc-blende GaAs, alone and with a neighbouring defect"], "method": "Every value is calculated by DFT, and not measured, in our plane-wave PAW DFT code. Each is under its method's name: the screened hybrid HSE06; DD-r²SCAN, which is r²SCAN with a share of 1/ε∞ = 0.086 of unscreened exact exchange; the middle-range hybrid HISS; or plain r²SCAN, whose gap is too narrow. The cell has 216 sites, on r²SCAN's lattice, with one mean-value k-point and smooth cutoffs centred on 510 eV (HSE06 and HISS) and 540 eV (DD-r²SCAN and r²SCAN). The defect's runs and the band edges take large frozen cores for As. Each charge's start came from a search of many sites, shapes and spins in r²SCAN and HSE06, on an earlier build. HSE06 relaxed those starts. To find two states that a downhill path joins, one charge's structure is then given the other charge and relaxed. Each method relaxed both states at those spins, and followed each along the line through the minima, with closed shells kept unpolarised. Lower electronic states were searched for at both minima's structures, and not at the other points. The points take a looser SCF tolerance than the default, which moved a test's energy by under 0.2 meV. Where the carrier leaves its orbital on the defect, the difference of the two curves is extended as a straight line. Levels have Kumagai and Oba's correction (Phys. Rev. B 89, 195205), and count from that method's own band edges. The ions beyond the cell are added, as a second vibration that a point charge displaces, to the relaxation energies, Huang–Rhys factors, light, barriers and cross-sections. Cross-sections follow Alkauskas, Yan and Van de Walle (Phys. Rev. B 90, 075202), on each method's anharmonic curves. All take HSE06's electron–phonon coupling with the bands within 26 meV of the edge, uncorrected for the cell's charge, and a point charge's Sommerfeld factor at HSE06's harmonic mean mass. That analysis is by our own code. There is no spin–orbit coupling, dispersion term, vibrational entropy or narrowing of the gap by vibrations.", "lab_check": {"result": "This kind missed most of the marks that were set before it was compared with measurements. Only its levels passed. The figures are HSE06's, mostly for Si, Ge and GaN, and no gate oxide or silicon nitride was checked.", "levels": "Passed in HSE06 and DD-r²SCAN, and missed in the other two. 55 of 57 were found, and missed by 0.13 eV on average (10% of the gap), and by up to 0.67. DD-r²SCAN's missed by 0.13, HISS's by 0.18 and r²SCAN's by 0.28. Differences within a host missed by 0.14 eV, which is 90% of their mean size, though those over 0.2 eV had the right sign in 93% of pairs. The only three in oxides (Ga₂O₃ and ZnO) were all about 0.4 eV too shallow (34 to 71% of their depth). HSE06's gaps of GaN and AlN are 8% too narrow, and the other hybrids' 5 to 16% too wide. Oxides' gaps may be further off.", "relaxation_energies": "Missed. 20 were too large by 0.17 eV on average (53% of the measured mean), as an offset and not a factor, and the other hybrids' were larger still. In GaN about 0.07 eV of that comes from how the measured ones are defined. Changes within a host were good to 28%, and those over 0.1 eV had the right sign in 96% of pairs. Ten phonon energies were 37% too low, largely as they leave out the ions beyond the cell.", "light": "Missed. All 16 energies were too low, by 0.45 eV on average (17%; DD-r²SCAN's missed by 12% and HISS's by 11%) and by up to 1.3 in ZnO, though changes over 0.2 eV within a host all had the right sign. Ten widths in GaN were within 11% on average, but their order was unreliable.", "cross_sections": "Missed badly. 30 of 44 got a value. The 16 that release under three times their relaxation energy were off by a median factor of 10, and by up to 10⁵. The other 14 were off by a median factor of about 6,000, and by up to 10¹⁰ or more, nearly all too low, as were all 7 at attractive centres.", "barriers": "Missed. The cross-sections' own had a value for only 11, which missed by 0.02 eV on average, or as much as their size. Of the 16 classical barriers on the curves, 8 were under 0.1 eV, and the rest were 0.12 to 2.3 eV. So a high barrier or a small cross-section here doesn't show that the real capture is slow."}, "known_error": "A random sample, of 69 levels of 25 defects, was repeated in HSE06 in a cell about twice as large, at one k-point. In gaps over 2 eV the levels moved by 0.3% of the gap on average, the relaxation energies by 1.5% of their mean and the barriers by 5% of theirs. In narrower gaps those were 1.3%, 7% and 27%, the last mostly in a few cases. Cross-sections typically moved under twofold, but at worst by over 10⁵ (in Ge). By the later, fuller set of those repeats, about one in nine distances between the minima, and one in seven Huang–Rhys factors, moved by 10% or more. Searching 26 crossings in all coordinates changed their barriers by about 20% of their mean, and lowered 5 by over 0.1 eV. In a small cell, VASP's HSE06 repeated 172 sums of the two relaxation energies to 0.3% of their mean in the wider gaps, and to 0.5% in the narrower. In one more it ended in another electronic state, and was 55% higher. A barrier that rests on an extended curve is rough. Searching 61 defects again, with three times the random moves, found a lower state at 7 of their 183 stable charges (4%).", "definitions": "Q is the mass-weighted distance along the straight line from the higher charge's minimum (x = 0) to the lower's (x = 1). A charge's relaxation energy is its energy at the other's structure above its own minimum. Its phonon energy is from the cell's curvature along Q about that minimum, and its Huang–Rhys factor counts the phonons in its relaxation. A barrier on the curves is the least classical energy at which the two states meet, with the carrier at its band's edge. Tunnelling or a crossing off the line can make a real activation energy far lower, and a repulsive centre's field adds to it. Marcus's is (released − λ)²/4λ, for the mean relaxation energy λ, where the two are within twofold. A capture is inverted if it releases more than the final charge's relaxation energy. Light's energies are vertical ones, between the level and that band's edge. They're given where they lie in the gap and both charges keep the carrier on the defect, and don't show that it glows. A width is at half height, for a Gaussian. It takes one vibration along the line for all those in the cell, and so is narrower than they would give wherever soft and stiff ones both take part. A cross-section is for direct capture by many phonons alone, into one final structure, and is the coefficient over √(3kT/m), with the density-of-states mass. It leaves out capture through excited or hydrogen-like states, other vibrations, Auger capture and light, so a real one can be far larger. The carrier is taken to be in its band, though many oxides trap holes by themselves. A host's atom between the sites, with an empty site beside it, has sometimes just swung aside by about 1 Å, with its bonds whole. A small v is a vacancy.", "notes_with_values_in_HSE06_unless_they_name_another_method": ["Some of these results are doubtful; see the notes after them."], "band_gap_eV": {"HSE06": 1.35, "DD-r²SCAN": 1.35, "HISS": 1.72, "r²SCAN": 0.96}, "level_above_valence_band_eV": {"HSE06": 0.09, "DD-r²SCAN": 0.08, "HISS": 0.23, "r²SCAN": -0.11}, "distance_between_the_minima_u½Å": {"HSE06": 6.14, "DD-r²SCAN": 5.78, "HISS": 8.48, "r²SCAN": 5.47}, "longest_move_of_an_atom_Å": {"HSE06": 0.62, "DD-r²SCAN": 0.59, "HISS": 0.87, "r²SCAN": 0.55}, "part_of_each_relaxation_energy_from_ions_beyond_the_cell_eV": 0.01, "states": [{"charge": 1, "net_spin_μB": 1, "structure_in_HSE06": "One O lies 0.57 Å from a 4-fold site of As, with 3 Ga at 1.98 to 1.99 Å. One Te lies on a 4-fold site of As, with 4 Ga at 2.66 to 2.89 Å. Those two atoms are 3.56 Å apart.", "relaxation_is_a_rough_one_from_an_extended_curve_in": "HSE06, DD-r²SCAN, HISS and r²SCAN", "relaxation_energy_eV": {"HSE06": 0.42, "DD-r²SCAN": 0.39, "HISS": 0.47, "r²SCAN": 0.27}, "phonon_energy_meV": {"HSE06": 8, "DD-r²SCAN": 9, "HISS": 10, "r²SCAN": 8}, "Huang_Rhys_factor": {"HSE06": 49.0, "DD-r²SCAN": 45.0, "HISS": 44.0, "r²SCAN": 32.0}}, {"charge": 0, "net_spin_μB": 0, "structure_in_HSE06": "One Ga lies between the sites, with 1 O at 2.01 Å, 1 Ga at 2.52 Å and 2 As at 2.62 Å. One O lies 0.77 Å from a 4-fold site of As, with 3 Ga at 1.94 to 2.01 Å. One Te lies on a 4-fold site of As, with 3 Ga at 2.63 to 2.64 Å. A 4-fold site of Ga is empty, 1.35 Å from the Ga, 2.60 Å from the O and 2.28 Å from the Te.", "relaxation_energy_eV": {"HSE06": 0.85, "DD-r²SCAN": 0.81, "HISS": 1.17, "r²SCAN": 0.71}, "phonon_energy_meV": {"HSE06": 21, "DD-r²SCAN": 21, "HISS": 22, "r²SCAN": 21}, "Huang_Rhys_factor": {"HSE06": 40.0, "DD-r²SCAN": 38.0, "HISS": 54.0, "r²SCAN": 34.0}}], "electron_capture": {"reaction": "O_As–Te_As(+1) + e⁻ → O_As–Te_As(0)", "centre": "attractive", "energy_released_eV": {"HSE06": 1.26, "DD-r²SCAN": 1.27, "HISS": 1.49, "r²SCAN": 1.07}, "barrier_on_the_curves_eV": {"HSE06": 0.26, "DD-r²SCAN": 0.28, "HISS": "not found, as the level stops moving", "r²SCAN": 0.11}, "emitted_light_eV": {"HSE06": 0.41, "DD-r²SCAN": 0.46, "HISS": 0.32, "r²SCAN": 0.35}, "its_width_at_0_K_eV": {"HSE06": 0.18, "DD-r²SCAN": 0.19, "HISS": 0.12, "r²SCAN": 0.19}, "doubts_on_the_cross_section": "An attractive centre often captures much faster through its hydrogen-like states.", "direct_multiphonon_cross_section_at_300_K_cm²": {"HSE06": 1.2e-16, "DD-r²SCAN": 7.2e-17, "r²SCAN": 4.5e-15}, "its_range_among_the_hybrids_in_decades": 0.2, "in_HSE06": {"coupling_eV_per_u½Å": 0.055, "coupling_taken_at": "O_As–Te_As(+1)", "Sommerfeld_factor_at_300_K": 3.2, "coefficient_at_300_K_cm³_per_s": 5.7e-09, "cross_section_cm²": {"150 K": 6.8e-18, "450 K": 5.6e-16}, "its_activation_energy_near_300_K_eV": 0.11}}, "hole_capture": {"reaction": "O_As–Te_As(0) + h⁺ → O_As–Te_As(+1)", "centre": "neutral", "energy_released_eV": {"HSE06": 0.09, "DD-r²SCAN": 0.08, "HISS": 0.23, "r²SCAN": -0.11}, "barrier_rests_on_an_extended_curve_in": "HSE06 and DD-r²SCAN", "barrier_on_the_curves_eV": {"HSE06": 0.1, "DD-r²SCAN": 0.09, "HISS": 0.07, "r²SCAN": 0.18}, "absorbed_light_that_frees_the_carrier_eV": {"HSE06": 0.94, "DD-r²SCAN": 0.89, "HISS": 1.4, "r²SCAN": 0.61}, "direct_multiphonon_cross_section_at_300_K_cm²": {"HSE06": 4e-16, "DD-r²SCAN": 3.8e-16, "HISS": 3.2e-15, "r²SCAN": 9.2e-18}, "its_range_among_the_hybrids_in_decades": 0.9, "in_HSE06": {"coupling_eV_per_u½Å": 0.0086, "coupling_taken_at": "O_As–Te_As(+1)", "Sommerfeld_factor_at_300_K": 1.0, "coefficient_at_300_K_cm³_per_s": 6.1e-09, "cross_section_cm²": {"150 K": 2.2e-17, "450 K": 9.3e-16}, "its_activation_energy_near_300_K_eV": 0.07}}, "agreement_between_methods": {"the_level_lies": {"in the gap's lower half": "HSE06, DD-r²SCAN and HISS", "outside the gap": "r²SCAN"}, "the_lower_barrier_on_the_curves_is": {"the hole's": "HSE06 and DD-r²SCAN", "the electron's": "r²SCAN"}, "the_electron's_capture_is": {"inverted": "HSE06, DD-r²SCAN, HISS and r²SCAN"}, "the_hole's_capture_is": {"not inverted": "HSE06, DD-r²SCAN, HISS and r²SCAN"}, "range_of_λ_among_the_hybrids_as_percent_of_its_mean": 32}, "atoms_in_HSE06": {"orbital_that_takes_the_carrier": "By Löwdin's projections at x = 0.5 and one k-point, which can make like atoms differ, it has 22% on Ga7 (mostly p), 17% on Ga1 (mostly p), 7% on O1 (mostly p), 5% on As1 (mostly p) and 5% on As2 (mostly p), and 12% on the half of the atoms that is furthest from the defect.", "bonds_and_near_distances_that_change_most_Å_from_+1_to_0": ["Ga7–Ga1 3.244 → 2.524", "Ga1–Te1 2.888 → 3.443", "Ga1–As2 2.519 → 2.620", "Ga1–As1 2.518 → 2.620", "Ga3–O1 1.989 → 1.939", "Ga2–O1 1.989 → 1.939"], "columns": "atom | place at x = 0, in Å from the defect's middle | move to x = 1, in Å | moments at x = 0 and 1, in μB | Bader charges likewise", "nearest_atoms": ["O1 | -1.25 1.25 -0.25 | 0.06 -0.06 -0.19 | 0.08 0.00 | -1.32 -1.33", "Te1 | 1.25 -1.25 0.25 | -0.01 0.01 0.03 | 0.00 0.00 | -0.61 -0.57", "Ga1 | -0.59 0.59 1.50 | -0.43 0.43 0.05 | 0.14 0.00 | 0.98 0.81", "Ga2 | -2.67 0.21 -1.17 | 0.03 -0.02 -0.08 | 0.02 0.00 | 1.07 1.10", "Ga3 | -0.21 2.67 -1.17 | 0.02 -0.03 -0.08 | 0.02 0.00 | 1.07 1.10", "Ga4 | 2.87 0.15 -1.32 | -0.01 -0.05 0.03 | 0.00 0.00 | 0.80 0.80", "Ga5 | -0.15 -2.87 -1.32 | 0.05 0.01 0.03 | 0.00 0.00 | 0.80 0.80", "Ga6 | 2.85 -2.85 1.71 | -0.01 0.01 -0.06 | 0.00 0.00 | 0.80 0.80", "Ga7 | -2.88 2.88 1.78 | 0.08 -0.08 0.09 | 0.25 0.00 | 0.64 0.60", "As1 | 1.24 1.54 2.95 | -0.07 -0.03 -0.05 | 0.04 0.00 | -0.79 -0.81", "As2 | -1.54 -1.24 2.95 | 0.03 0.07 -0.05 | 0.04 0.00 | -0.79 -0.81", "As3 | -1.48 4.37 3.09 | -0.02 0.04 0.06 | 0.06 0.00 | -0.80 -0.82", "As4 | -4.37 1.48 3.09 | -0.04 0.02 0.06 | 0.06 0.00 | -0.80 -0.82"]}, "curves_in_HSE06": {"columns": "x | Q in u½Å | the cell's energy in eV above its own minimum, of O_As–Te_As(+1) | of O_As–Te_As(0). Brackets mark a point that the curve leaves out, as one charge's electrons are changing their state there or before it, and a dash one that wasn't obtained.", "points": ["-1.48 | -9.07 | 2.660 | (3.995)", "-1.23 | -7.52 | 1.470 | (2.779)", "-0.97 | -5.97 | 0.729 | 2.000", "-0.49 | -2.99 | 0.109 | 1.244", "0.00 | 0.00 | 0.000 | 0.832", "0.17 | 1.02 | 0.008 | 0.676", "0.33 | 2.05 | 0.032 | 0.505", "0.50 | 3.07 | 0.074 | 0.329", "0.67 | 4.09 | 0.136 | 0.168", "0.83 | 5.12 | (0.206) | 0.048", "1.00 | 6.14 | (0.233) | 0.000", "1.29 | 7.95 | (0.462) | 0.212", "1.48 | 9.08 | (0.896) | 0.645", "1.67 | 10.25 | (1.703) | 1.453", "1.84 | 11.32 | (2.915) | 2.666"]}, "host_crystal": {"primitive_cell_Å": ["2.8340 -2.8341 0.0000", "-2.8340 0.0000 -2.8340", "2.8340 2.8341 0.0000"], "supercell_matrix": [[3, 6, 3], [3, 0, 3], [3, 0, -3]], "nearest_image_Å": 17, "means_over_directions_in_r²SCAN": {"optical_permittivity": 11.67, "static_permittivity": 13.6, "mean_longitudinal_optical_phonon_meV": 36}, "masses_of_one_band_and_valley_in_HSE06": {"electron": {"density_of_states": 0.061, "harmonic_mean": 0.061}, "hole": {"density_of_states": 0.58, "harmonic_mean": 0.13}}}, "notes_on_the_results": {"notes_with_values_in_HSE06_unless_they_name_another_method": ["This O_As–Te_As(+1) lies 0.05 eV above the lowest that was found at that charge, though at one k-point that may only reflect how it's turned. The level between the two charges' lowest states is at 0.14 eV from the valence band's edge.", "O_As–Te_As(+1) is never the lowest charge (a negative U), by at least 0.34 eV: +2 and 0 are equal at 0.48 eV from the valence band's edge.", "In HSE06 and HISS an atom moves by over 0.6 Å, so one straight vibration describes the change only roughly.", "In HISS the level stops moving along the line before it reaches the conduction band. An excited state, which an extended curve may follow, or other motions could still take it there, so this doesn't show that electrons are captured slowly.", "In r²SCAN the level lies outside the gap, so one of the two charges would give up its carrier to a band.", "In this host bonds that should be equal can come out slightly unequal. "]}, "run_times": ["HSE06 relaxation and search for lower electronic states in our DFT code, 3 runs (216 atoms): 43 to 94 s each on one H100.", "HSE06 in our DFT code: both charges' relaxations, the points of both curves, and the searches for lower electronic states (216 atoms): 710 s on one H100.", "HSE06 relaxation of the perfect supercell, and band edges in the primitive cell, in our DFT code (216 atoms): 16 s on one H100.", "HSE06 electron–phonon couplings with the band edges in our DFT code (216 atoms): 354 s on one H100.", "DD-r²SCAN in our DFT code: both charges' relaxations, the points of both curves, and the searches for lower electronic states (216 atoms): 670 s on one H100.", "DD-r²SCAN relaxation of the perfect supercell, and band edges in the primitive cell, in our DFT code (216 atoms): 33 s on one H100.", "HISS in our DFT code: both charges' relaxations, the points of both curves, and the searches for lower electronic states (216 atoms): 757 s on one H100.", "HISS relaxation of the perfect supercell, and band edges in the primitive cell, in our DFT code (216 atoms): 32 s on one H100.", "r²SCAN in our DFT code: both charges' relaxations, the points of both curves, and the searches for lower electronic states (216 atoms): 3,821 s on 32 vCPUs (Intel Xeon 6975P-C).", "r²SCAN relaxation of the perfect supercell, and band edges in the primitive cell, in our DFT code (216 atoms): 182 s on 32 vCPUs (Intel Xeon)."]}